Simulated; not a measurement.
{"formula": "Ga2O3", "space_group": "C2/m", "property": "point defect", "of": {"defect": "interstitial Cr"}, "method": {"name": "DD-RSH-CAM supercell at one k-point, with the atoms relaxed from where r²SCAN left them after a search in PBEsol, and corrected for its size, with r²SCAN's changes of energy in a larger supercell of 160 atoms", "program": "VASP 6.6.1, with our DFT code for the band gap and the permittivities, and pydefect 0.10.1 for the correction", "known_error": "Only four levels of V to Ni in semiconductors were checked, which were 0.5 eV from measured ones on average and up to 1.2; those tests had no larger supercell and no relaxation in the hybrid. This method failed a later check on impurities of many sorts, though it would have passed without the cases in Ge. It missed 6 of 24 measured levels, and we allowed at most a fifth. With each missed one put at a band edge, it was off by 19% of the gap on average, and a guess of mid-gap by 28%. That leaves out 82 more, which it hadn't settled or hadn't been run for. Of the 17 in hosts other than Ge it missed 3, and was off by 14%, against that guess's 25%."}, "notes": ["Charges from +6 to 0 were calculated, in a supercell of 80 atoms whose images lie 9.5 Å apart. There, at one mean-value k-point, away from Γ, VASP relaxed 77 defect structures with PBEsol, and then, with r²SCAN, the best at each charge that the defect held. A relaxation stops, often at its first step in the second functional, once it is predicted to gain under 4 meV more in the first or 8 meV in the second, and that gain is counted. One that runs out of steps may have up to 50 meV left. The size correction (after Kumagai and Oba) uses a static permittivity of 10.0 to 12.4 by axis.", "VASP then relaxed the perfect cell and eight of the defect's structures in DD-RSH-CAM, on the same lattice. The perfect cell's atoms moved by up to 0.05 Å, which gained 0.13 eV, and the defect's structures were given the same moves beforehand. The valence-band top is the perfect cell's highest level, moved by r²SCAN's step from its k-point to the true top. The gap of 5.73 eV is DD-RSH-CAM's by our DFT code on r²SCAN's structure, plus the 0.06 eV by which relaxing widened it at the cell's k-point. DD-RSH-CAM's share of exact exchange falls from 100% at short range to 26% at long range, which is the inverse of the crystal's electronic permittivity, and is half way between at 0.3 Å.", "Only its likeliest places were calculated, so a lower one may have been missed.", "The remaining notes are on the crystal's structure and ground state.", "The gap in r²SCAN is typically 20 to 30% too narrow, by our tests."], "caution": "Some of these results are doubtful; see the notes after them.", "structure": {"cell": {"a": 12.255, "b": 3.039, "c": 5.808, "beta": 103.81}, "sites": [["Ga", "4i", 0.0905, 0, 0.2948], ["Ga", "4i", 0.3413, 0, 0.1855], ["O", "4i", 0.1642, 0, 0.6092], ["O", "4i", 0.1733, 0, 0.0635], ["O", "4i", 0.4963, 0, 0.7562]], "relaxed_in": "r²SCAN", "starting_structure": "a measured one from the Crystallography Open Database"}, "values": {"stable_charges": null, "transition_levels": null}, "ground_state": {"method": "r²SCAN", "program": "our DFT code", "energy_above_hull_meV_per_atom": 0, "magnetic_order": "none"}, "notes_on_the_results": {"notes": ["With r²SCAN, VASP also relaxed the states that are stable or nearly so in a larger supercell, of 160 atoms whose images lie 12.2 Å apart, and corrected them likewise. That changed their energies by +1.05 eV at +6, +0.79 eV at +5, +0.16 eV at +4, +0.20 eV at +3, +0.12 eV at +2, −0.02 eV at +1 and −0.06 eV at 0. DD-RSH-CAM wasn't run in that cell, and its energies at those charges are given the same changes. A still larger cell might move a level by up to as much again, either way.", "Its levels in DD-RSH-CAM aren't settled, since not every run finished soundly.", "Counting from the valence-band top, the study from r²SCAN's energies, in HSE06's gap of 4.2 eV, has (+4/+3) at 0.96 eV; (+3/+1) at 3.67 eV; (+1/0) at 3.87 eV. That puts (+4/+3) 3.22 eV, (+3/+1) 0.51 eV and (+1/0) 0.31 eV below HSE06's conduction-band bottom.", "These further numbers aren't settled. By DD-RSH-CAM's own states, at +6, +4, +3, +2, +1 and 0, (+4/+3) lies 0.76 eV above the valence-band top, (+3/+2) lies 1.15 eV below the conduction-band bottom, (+2/+1) lies 0.76 eV below the conduction-band bottom and (+1/0) lies 0.38 eV below the conduction-band bottom.", "The functionals r²SCAN and HSE06 agree that this defect can turn positive (a donor level), and that it is stable at a charge of +4, +3, +1 and 0. A level counts here however deep it is, and needn't dope the crystal. Further charges may be stable in each. The defect has no settled list of charges in DD-RSH-CAM. Of the levels that can be compared, (+4/+3) differs most: r²SCAN and HSE06 put it 23% and 13% of the way up their gaps, and differ by 10% of the gap. Levels that aren't settled in DD-RSH-CAM are left out of this comparison, and the functionals may differ more on those. These results aren't independent: each hybrid starts from r²SCAN's structures and spins and tries no other charge, and r²SCAN takes HSE06's band edges.", "Across a series of dopants between the atoms in this crystal, r²SCAN, HSE06 and DD-RSH-CAM mostly agree on the trend of the levels that all three give as values. Among 9 dopants, 30 pairs of those levels have the same charges and lie at least 5% of the gap apart in some functional, and all three put 28 of these pairs in the same order. That leaves out any level that one of them doesn't settle, on which they may agree less. On whether a dopant can turn positive, negative, both or neither anywhere in the gap, they agree for 9 of the 9 whose stable charges all three give."]}, "run_times": {"this_property": ["Our DFT code, r²SCAN DFPT permittivity and Born charges with their ground state (10 atoms, 96 k-points, further k-points of its own for the field's response): 20 s on 4 vCPUs (AMD EPYC 9R45).", "Our DFT code, RPA@r²SCAN dielectric matrix at one q-point with its ground state (10 atoms, 6 k-points, 943 empty bands, 150 eV screening cutoff): 6 s on 16 vCPUs (AMD EPYC).", "Our DFT code, DD-RSH-CAM single point (10 atoms, 72 k-points): 25 s on 16 vCPUs (AMD EPYC).", "Our DFT code, DD-RSH-CAM's screened stand-in single point with band energies (10 atoms, 72 k-points, bands at 5 k-points): 52 s on 16 vCPUs (AMD EPYC).", "Our DFT code, r²SCAN single point (10 atoms, 96 k-points): 14 s on 4 vCPUs (Intel Xeon).", "Our DFT code, HSE06 single point with band energies (10 atoms, 72 k-points, bands at 5 k-points): 32 s on 16 vCPUs (Intel Xeon).", "Our DFT code, r²SCAN single point with band energies (10 atoms, 200 k-points, bands at 4 k-points): 5 s on 4 vCPUs (Intel Xeon).", "Our DFT code, r²SCAN DFPT Γ-point phonons, permittivity and Born charges with their ground state (10 atoms, 96 k-points, further k-points of its own for the field's response): 20 s on 16 vCPUs (Intel Xeon).", "pydefect, finite-size charge corrections, 76 runs: 1 to 5 s each on 4 vCPUs (AMD EPYC), summing to 2.9 min.", "Its runs, timed or not, include those on the perfect crystal, and the semilocal search for the defect's structures."]}}